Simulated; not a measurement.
{"material": "amorphous In₈Se₅₆S₃₆", "family": "infrared chalcogenide glasses", "design": {"base": "Se", "second": "S", "second_percent": 36, "third": "In", "third_percent": 8, "fourth": null, "fourth_percent": 0}, "nominal_atomic_percent": {"In": 8.0, "S": 36.0, "Se": 56.0}, "method": "One cell of this glass, which learned potentials quenched from the melt and DFT then relaxed. One cell's values scatter about the glass's. The melts were cooled under a load, which was chosen to bring six trial glasses near their measured densities. So fast a quench leaves more disorder than a real glass has, and the composition may really crystallise or unmix. VASP then calculated the cells in r²SCAN+rVV10 at one k-point, without spin. A cell counts as relaxed if no force is over 0.15 eV/Å. A learned potential proposes how the ions follow a strain or a field, and directions in which it slides are pinned. That can leave one cell's modulus a fifth too high. The moduli are Voigt's averages, an upper bound. Neighbours are counted within 0.4 Å of the sum of their covalent radii but not across four-membered rings, and their means are over the atoms. The mean bond length averages each kind of bond's median. The formation energy is from the elements' crystals and molecules, whose runs had their own cutoff and k-meshes, with no correction. The electrons' responses are plain r²SCAN's. The spectrum is of independent electrons on a finer mesh, with the empty bands raised by HSE06's shift. Tauc's line is fitted where α is 100,000 to 400,000 per cm. The index is at 1550 nm, from that spectrum alone. The index leaves out the defects' absorption, below the Tauc gap or under 0.25 eV in r²SCAN. A nearly gapless cell's index can be a fifth from the others'.", "check_against_measurements": {"summary": "Against measurements on chalcogenide films and glasses, this method's mean error, and its root-mean-square error in a change, were: density 3% low and 4% (32 cases, and 1 with no value); Young's modulus 14% low and 20% (32 cases); index 7% high and 11% (18 cases); dielectric constant κ 4% high and 24% (8 cases, and 2 with no value); Tauc gap 22% low and 29% (27 cases). Over amorphous materials of all sorts, they were 1% high and 2% for 50 bond lengths, and 1% high and 13% for 53 coordination numbers. Between like materials the Tauc gap did no better than predicting no change. There were too few cases to judge dielectric constant κ. No formation energy or thermal conductivity was compared.", "properties": {"density": {"bar": "met", "least_change_taken_as_resolved": "10%"}, "Young's modulus": {"bar": "missed, with an error in a change of 20%, against a bar of 13% and 44% for predicting no change", "least_change_taken_as_resolved": "22%"}, "refractive index": {"bar": "missed, with an error in a change of 11%, against a bar of 3.5% and 22% for predicting no change", "least_change_taken_as_resolved": "13%"}, "mean bond length": {"bar": "missed, with an error in a change of 2.7% among films, against a bar of 2% and 22% for predicting no change", "least_change_taken_as_resolved": "4%"}, "mean coordination number": {"bar": "missed, with an error in a change of 13% (15% among films), against a bar of 10% and 69% for predicting no change", "least_change_taken_as_resolved": "17%"}}, "failed": {"Tauc gap, between like materials": "an error in a change of 29%, against a bar of 9% and 24% for predicting no change"}}, "atoms_in_the_cell": {"In": 8, "S": 36, "Se": 56}, "density_g_per_cm3": 3.727, "youngs_modulus_gpa": 14.651, "mean_coordination": 2.34, "mean_bond_length_angstrom": 2.381, "formation_energy_ev_per_atom": 0.0, "refractive_index": 2.581, "tauc_gap_ev": 1.376, "bulk_modulus_gpa": 11.868, "shear_modulus_gpa": 5.66, "hse06_gap_between_levels_at_gamma_ev": 0.324, "failures": ["It gave no response to a field. Its gap in r²SCAN is under 0.25 eV, which is too narrow for a finite field."], "structure_from_the_learned_potential": {"cubic_cell_side_angstrom": 14.117, "positions_angstrom": {"In": [[2.639, 5.438, 0.539], [5.386, 7.318, 4.601], [6.725, 3.93, 4.544], [13.863, 12.774, 8.446], [6.451, 6.248, 1.542], [9.128, 3.239, 1.605], [5.658, 2.993, 13.857], [9.029, 7.223, 4.178]], "S": [[9.705, 6.164, 11.581], [7.721, 12.426, 5.493], [13.436, 13.003, 0.506], [8.019, 5.261, 12.207], [11.538, 13.219, 9.241], [10.381, 1.129, 1.26], [8.822, 12.511, 11.313], [13.435, 3.379, 5.99], [2.21, 12.679, 6.244], [7.309, 6.177, 5.761], [9.818, 5.597, 7.827], [11.385, 6.126, 4.83], [7.311, 2.297, 9.372], [9.29, 3.516, 4.385], [10.629, 11.239, 13.67], [0.798, 0.146, 1.06], [2.624, 2.087, 11.061], [5.079, 11.674, 7.433], [5.746, 0.924, 12.407], [0.208, 3.809, 12.525], [6.662, 3.622, 7.947], [10.095, 1.799, 7.346], [3.234, 9.525, 13.014], [4.268, 8.969, 0.542], [4.895, 5.248, 3.307], [0.309, 12.874, 10.999], [2.677, 4.022, 6.102], [7.075, 11.918, 3.58], [0.264, 7.559, 8.382], [13.864, 1.592, 5.101], [13.328, 9.149, 5.419], [10.278, 11.079, 11.733], [1.097, 0.839, 8.074], [11.127, 12.824, 5.891], [12.731, 1.469, 3.374], [13.092, 12.459, 5.988]], "Se": [[8.416, 3.208, 13.014], [12.956, 11.728, 2.283], [0.303, 5.356, 1.95], [7.01, 10.751, 6.707], [9.588, 9.331, 5.777], [7.325, 7.205, 9.671], [6.691, 13.92, 2.771], [3.892, 10.454, 4.197], [10.501, 10.558, 3.951], [6.082, 10.854, 10.662], [13.929, 2.077, 1.637], [1.872, 11.583, 4.323], [0.711, 2.113, 9.744], [4.562, 9.261, 10.013], [2.086, 11.363, 13.634], [10.302, 12.103, 7.863], [9.022, 5.815, 1.798], [9.771, 1.519, 5.186], [13.613, 0.688, 11.374], [4.06, 3.2, 9.879], [3.514, 8.638, 5.697], [1.554, 5.529, 12.23], [3.474, 2.017, 3.012], [0.679, 8.921, 10.032], [6.68, 2.551, 2.115], [9.668, 0.32, 11.869], [3.65, 5.587, 7.277], [8.768, 0.363, 14.097], [6.866, 8.525, 2.803], [2.963, 5.324, 9.561], [11.506, 3.463, 10.255], [13.832, 8.551, 13.854], [2.902, 13.008, 12.224], [10.868, 8.788, 2.491], [8.163, 8.837, 13.077], [5.149, 5.581, 13.521], [4.826, 13.508, 13.625], [5.544, 12.736, 9.252], [0.334, 9.949, 2.156], [5.665, 2.4, 6.366], [12.926, 6.48, 0.576], [12.236, 4.504, 12.274], [12.648, 7.528, 3.827], [10.275, 7.699, 13.068], [8.752, 10.302, 0.613], [4.183, 13.987, 3.103], [1.743, 11.231, 7.852], [12.576, 8.502, 7.319], [3.087, 2.667, 0.72], [5.654, 8.105, 8.264], [12.98, 8.696, 11.551], [2.878, 7.776, 1.786], [9.29, 7.66, 8.494], [0.784, 4.856, 5.233], [8.42, 0.714, 8.303], [11.804, 5.15, 8.633]]}}, "structure_relaxed_by_dft": {"cubic_cell_side_angstrom": 14.251, "positions_angstrom": {"In": [[2.735, 5.371, 0.532], [5.441, 7.354, 4.632], [6.785, 3.973, 4.438], [14.108, 12.985, 8.527], [6.579, 6.38, 1.489], [9.18, 3.162, 1.589], [5.722, 3.108, 13.955], [9.011, 7.255, 4.226]], "S": [[9.793, 6.188, 11.642], [7.845, 12.573, 5.581], [13.76, 13.197, 0.376], [8.182, 5.146, 12.25], [11.753, 13.338, 9.407], [10.331, 0.915, 1.36], [8.843, 12.655, 11.306], [13.81, 3.953, 5.769], [2.118, 12.7, 6.128], [7.325, 6.165, 5.823], [9.774, 5.428, 7.901], [11.403, 6.264, 5.067], [7.222, 2.214, 9.288], [9.355, 3.468, 4.391], [10.61, 11.184, 13.631], [0.775, 0.11, 1.485], [2.699, 2.193, 11.17], [5.13, 11.957, 7.64], [5.82, 1.101, 12.415], [0.155, 3.855, 12.692], [6.915, 3.476, 7.78], [10.086, 1.621, 7.331], [3.311, 9.63, 13.235], [4.253, 8.991, 0.662], [4.973, 5.335, 3.214], [0.46, 13.042, 11.047], [3.009, 4.091, 6.028], [7.203, 12.073, 3.674], [13.982, 7.767, 9.058], [13.769, 2.005, 5.179], [13.433, 9.252, 5.813], [10.118, 11.028, 11.732], [1.081, 1.031, 8.177], [11.237, 12.798, 6.022], [12.672, 1.853, 3.451], [13.161, 13.183, 6.031]], "Se": [[8.599, 3.148, 13.113], [13.024, 11.579, 1.683], [0.19, 5.355, 1.934], [7.007, 10.993, 6.867], [9.579, 9.357, 5.873], [7.462, 7.307, 9.804], [6.678, 14.033, 2.847], [3.959, 10.507, 4.235], [10.493, 10.571, 4.071], [6.181, 10.947, 10.869], [14.044, 2.087, 1.726], [1.882, 11.543, 4.262], [0.689, 2.184, 9.924], [4.684, 9.324, 10.203], [2.263, 11.574, 13.786], [10.422, 12.349, 8.076], [9.119, 5.803, 1.879], [9.666, 1.423, 5.159], [13.77, 0.649, 11.489], [4.039, 3.252, 9.873], [3.558, 8.677, 5.736], [1.579, 5.519, 12.353], [3.445, 2.041, 3.002], [0.547, 9.284, 10.42], [6.696, 2.546, 2.063], [9.76, 0.21, 12.053], [3.831, 5.65, 7.345], [8.773, 0.166, 0.034], [6.956, 8.623, 2.875], [2.93, 5.382, 9.521], [11.605, 3.438, 10.365], [0.256, 8.293, 13.981], [3.161, 13.176, 12.387], [11.109, 8.869, 2.652], [8.124, 8.766, 13.311], [5.246, 5.721, 13.596], [5.068, 13.798, 13.729], [5.604, 12.889, 9.535], [0.434, 9.928, 1.687], [5.805, 2.326, 6.226], [13.001, 6.576, 0.585], [12.373, 4.632, 12.279], [12.796, 7.578, 4.187], [10.272, 7.691, 13.173], [8.847, 10.24, 0.654], [4.16, 14.139, 3.037], [1.622, 11.273, 7.76], [12.448, 8.755, 7.663], [3.132, 2.67, 0.638], [5.765, 8.243, 8.398], [13.316, 9.482, 12.261], [2.8, 7.757, 1.809], [9.397, 7.563, 8.535], [1.318, 4.953, 4.867], [8.466, 0.545, 8.328], [11.792, 4.864, 8.484]]}}, "run_times": ["melt and quench on a learned NEP in LAMMPS, and an anneal on PET-MAD-S 1.6, 6 runs (100 atoms): 1,178 to 1,317 s each on 4 vCPUs (AMD EPYC).", "r²SCAN+rVV10 relaxation in VASP, 6 runs (100 atoms): 886 to 3,330 s each on 16 vCPUs (AMD EPYC, Intel Xeon).", "a step, with no result, 4 runs: 82 to 222 s each on 16 vCPUs (AMD EPYC, Intel Xeon).", "r²SCAN+rVV10 elastic constants in VASP, with no result: 1,812 s on 16 vCPUs (AMD EPYC).", "HSE06 levels in VASP, 4 runs (100 atoms): 224 to 1,742 s each on 16 vCPUs (AMD EPYC, Intel Xeon).", "r²SCAN optical spectrum in VASP, 4 runs (100 atoms): 678 to 1,029 s each on 16 vCPUs (AMD EPYC, Intel Xeon).", "r²SCAN+rVV10 elastic constants in VASP, 5 runs (100 atoms): 951 to 2,266 s each on 16 vCPUs (AMD EPYC, Intel Xeon)."]}